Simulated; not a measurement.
{"material": "amorphous Al₇₀Hf₂₃Nb₇ oxide", "nominal_atomic_percent": {"Al": 26.07, "Hf": 8.57, "Nb": 2.61, "O": 62.76}, "how_its_cells_were_made": "The learned potential PET-MAD-S 1.6 cooled 6 melts of about 99 atoms (starting temperature 3200 to 4400 K) at 71 to 96 K/ps, with its pressure corrected to DFT's, to 45% of their starting temperature, and then to 300 K in a few ps. VASP, in r²SCAN+rVV10 without spin, then relaxed each glass's atoms and volume at 0 K. Springs kept the hot anions from pairing. So fast a quench leaves more disorder than a real glass has, and the composition may really crystallise or unmix.", "cell": "Number 6 of 6. One cell's values scatter about the glass's.", "atoms_in_the_cell": {"Al": 26, "Hf": 9, "Nb": 2, "O": 62}, "structure": {"method": "A learned potential's quench, last relaxed in r²SCAN+rVV10 by our DFT code.", "cubic_cell_side_angstrom": 10.31, "positions_angstrom": {"Al": [[2.16, 6.91, 7.56], [4.36, 1.97, 7.41], [4.95, 2.62, 10.11], [0.41, 8.56, 2.57], [3.5, 7.85, 1.36], [0.2, 3.62, 0.74], [1.72, 10.28, 6.28], [2.14, 7.45, 4.29], [2.4, 1.39, 10.24], [8.69, 1.14, 0.33], [7.36, 9.79, 8.15], [7.13, 5.46, 4.96], [3.64, 5.33, 9.82], [5.62, 9.9, 0.09], [4.45, 6.11, 3.53], [8.66, 8.53, 0.7], [3.92, 9.49, 4.41], [1.83, 3.29, 5.7], [0.91, 6.4, 0.23], [1.32, 3.95, 8.63], [0.03, 6.07, 5.23], [9.08, 5.83, 2.57], [6.48, 0.31, 5.57], [1.58, 4.48, 3.17], [8.82, 0.22, 3.33], [4.55, 0.97, 2.4]], "Hf": [[9.48, 1.79, 6.34], [7.48, 2.82, 3.06], [4.77, 3.26, 4.79], [7.58, 3.24, 8.94], [3.57, 9.48, 8.46], [0.34, 9.2, 8.84], [1.76, 1.39, 3.3], [5.32, 7.33, 6.18], [6.66, 8.43, 2.84]], "Nb": [[8.07, 6.66, 7.9], [6.33, 5.37, 1.13]], "O": [[6.42, 3.53, 0.49], [1.92, 10.1, 9.64], [7.85, 5.34, 9.22], [7.25, 10.02, 4.08], [10.26, 7.69, 0.98], [5.62, 9.9, 8.62], [0.35, 4.9, 9.78], [2.7, 5.87, 3.31], [6.91, 8.16, 7.29], [2.77, 3.29, 3.97], [5.23, 9.36, 5.68], [3.96, 7.62, 4.53], [8.58, 8.41, 9.0], [6.53, 7.06, 4.33], [0.37, 5.28, 1.9], [6.95, 9.07, 0.8], [3.47, 3.19, 6.44], [3.94, 7.5, 7.66], [0.86, 2.93, 2.29], [3.77, 1.5, 9.15], [9.08, 2.82, 0.05], [5.53, 1.74, 5.98], [7.69, 0.99, 9.22], [5.31, 5.93, 9.98], [6.83, 5.83, 6.68], [0.29, 0.01, 3.09], [4.87, 5.33, 5.14], [3.28, 0.54, 6.98], [1.3, 2.65, 9.88], [2.69, 6.51, 0.47], [1.67, 6.61, 5.9], [2.23, 8.4, 2.46], [1.17, 1.56, 5.33], [9.49, 6.43, 6.81], [5.43, 4.79, 2.66], [2.89, 1.16, 1.61], [3.62, 0.91, 4.01], [9.69, 10.04, 0.22], [8.42, 3.16, 7.21], [5.38, 1.15, 0.81], [0.73, 4.45, 4.77], [5.01, 7.12, 2.07], [7.76, 6.77, 1.63], [2.17, 9.28, 4.88], [1.88, 8.82, 7.42], [4.13, 8.95, 0.13], [0.35, 7.31, 3.87], [8.77, 5.72, 4.33], [0.14, 0.21, 7.27], [7.86, 0.34, 6.67], [2.59, 5.22, 8.35], [8.76, 8.85, 2.55], [0.77, 3.23, 7.15], [8.13, 4.4, 2.1], [0.94, 7.27, 8.92], [4.94, 9.57, 2.81], [8.18, 1.21, 1.99], [3.72, 3.78, 0.24], [6.87, 3.76, 4.72], [5.59, 2.2, 3.17], [8.81, 1.77, 4.4], [5.65, 2.88, 8.44]]}}, "density": {"method": "The volume that VASP's r²SCAN+rVV10 gave after the learned potential's quench.", "known_error": "It was 4% from the measured density (root mean square) in 45 oxide glasses and dense films.", "g_per_cm3": 5.28}, "thermal_conductivity": {"method": "Calculated by the harmonic theory of Allen and Feldman, in r²SCAN+rVV10 without spin, by our plane-wave PAW DFT code. That relaxed the cell's atoms again at its volume, to 0.003 eV/Å, and found its force constants by perturbation theory, at 500 eV and Γ. They were interpolated to 4×4×4 wavevectors, with the long-ranged forces of the Born charges. A mode's diffusivity sums its couplings to the others by the heat flux, and we gave that sum's delta function a Gaussian's standard deviation of 1.5 meV, which is four spacings of the lower half of the modes. The modes have Bose–Einstein statistics, and the structure is frozen at every temperature. Anharmonicity, the long free paths of sound waves, any electrons' heat and a film's interfaces are left out.", "known_error": "It usually reads low, and it failed its check on films. For about 55 bulk oxide glasses at room temperature, it gave a median 0.8 of the measured value, and 0.65 to 1.1 for eight in ten. About a quarter of those were measured as diffusivities, which we multiplied by our own heat capacities. For 19 oxide and nitride films the median was 0.8 too, but that range was 0.5 to 1.6, and it predicted the changes between one laboratory's films no better than assuming none. In–Zn and In–Ga–Zn oxides read 0.45 to 0.75, and no oxide of Hf or Zr could be checked. Other temperatures are nearly unchecked, and the cold values can be much lower still, as Si₃N₄'s was at 100 K.", "at_300_k_w_per_m_k": 1.06, "along_x_y_and_z_at_300_k_w_per_m_k": [1.08, 1.08, 1.03], "by_temperature_w_per_m_k": {"100 K": 0.398, "150 K": 0.625, "200 K": 0.811, "250 K": 0.954, "300 K": 1.06, "400 K": 1.2, "500 K": 1.28, "600 K": 1.33}}, "dielectric_response": {"method": "Perturbation theory in r²SCAN+rVV10 by our DFT code, on a shifted 2×2×2 mesh, with the ions' part from the harmonic modes at Γ. One soft mode can dominate that part in a cell.", "known_error": "These weren't themselves checked against measurements. In 356 oxide cells both constants were a median 2% above those of a method in VASP, whose static constant erred by about 25% against measured oxides. That one was 1.6 to 1.8 times too high for five of nine films with much La or Zr, and only 0.4 to 0.6 of the four highest measured constants, those of Nb₂O₅, SrTa₂O₆, LaLuO₃ and a bismuth borate.", "electronic_dielectric_constant": 3.41, "static_dielectric_constant": 11.7, "mean_born_charges_e": {"Al": 2.91, "Hf": 4.7, "Nb": 4.91, "O": -2.06}}, "run_times": ["r²SCAN+rVV10 relaxation, perturbation theory with a field and Allen–Feldman sums in our DFT code (99 atoms): 393 s on 16 vCPUs (AMD EPYC)."]}